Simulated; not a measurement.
{"formula": "Li2O", "space_group": "Pnma", "property": "band gap", "method": {"name": "HSE06, without phonons or spin–orbit coupling, but for the values that name the coupling", "program": "dft", "known_error": "In our tests on four oxides of alkali or alkaline-earth metals to which it gave over 4 eV, HSE06 was 1.0 to 1.7 eV narrower than the measured band gap."}, "notes": ["In hindsight, the tests on four oxides probably overstate HSE06's error by about a fifth, since for Li₂O and CaO they set its indirect gap against a measured one that is probably direct. With its direct gaps for those two, HSE06 is about 0.8 to 1.35 eV too narrow."], "values": {"band_gap_eV": 7.48, "gap_type": "direct", "valence_top_at": "Γ", "conduction_bottom_at": "Γ", "least_direct_gap_eV": 7.48, "band_gap_with_spin_orbit_eV": 7.48}, "measured": ["Measured on Li2O (Fm-3m): band gap 8.0 eV.", "Measured on Li2O (Fm-3m): optical gap 6.6 eV (optical absorption)."], "structure": {"cell": {"a": 5.054, "b": 3.09, "c": 5.814}, "sites": [["Li", "4c", 0.0108, 0.25, 0.1589], ["Li", "4c", 0.141, 0.25, 0.58], ["O", "4c", 0.254, 0.25, 0.9006]], "relaxed_in": "r²SCAN", "starting_structure": "a calculated one from the Materials Cloud three-dimensional crystals database, as copied in the data set Massive Atomic Diversity"}, "ground_state": {"method": "r²SCAN", "program": "dft", "energy_above_hull_meV_per_atom": 89, "band_gap_eV": 6.57, "magnetic_order": "none"}, "notes_on_the_results": {"notes": ["Spin–orbit coupling doesn't change the gap in r²SCAN on this structure, and so is taken not to change HSE06's.", "The remaining notes are on the crystal's structure and ground state.", "The crystal lies 89 meV per atom above another structure of this formula, a measured one (COD 4121514) in space group Fm-3m."]}, "run_times": {"this_property": ["HSE06 single point (12 atoms, 72 k-points): 9 s on 16 vCPUs (AMD EPYC).", "r²SCAN+SOC single point with band energies (12 atoms, 108 k-points, with a search for the band edges): 23 s on 16 vCPUs (AMD EPYC).", "Together these used 8.5 vCPU-minutes.", "Of these, the runs added for a study of the band edges with spin–orbit coupling used 6.1 vCPU-minutes."]}}